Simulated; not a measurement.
{"formula": "K2NaRhH6", "space_group": "P-3m1", "property": "Bader charges", "method": {"name": "r²SCAN, with Bader's analysis of the density", "program": "our DFT code", "known_error": "In our tests on over 100 crystals, our DFT code's and VASP's mean charges of an element differed by 0.01 e in the median, and by about 0.3 e at most, in perchlorates, where our DFT code's match a calculation with all the electrons."}, "notes": ["A Bader charge is not an oxidation state: in a salt it's usually smaller, and in an alloy it also counts how the atoms share the space.", "Our own script averages the atoms' charges, and gives any maximum of the density on a bond between two like atoms of a non-metal or metalloid to those atoms.", "The remaining notes are on the crystal's structure and ground state.", "The gap in r²SCAN is typically 20 to 30% too narrow, by our tests."], "structure": {"cell": {"a": 5.821, "c": 5.624}, "sites": [["K", "2d", "1/3", "2/3", 0.345], ["Na", "1a", 0, 0, 0], ["Rh", "1b", 0, 0, 0.5], ["H", "6i", 0.1357, 0.8643, 0.6709]], "relaxed_in": "r²SCAN", "starting_structure": "a calculated one from the Alexandria database"}, "values": {"mean_charges_e": {"K": 0.82, "Na": 0.83, "Rh": 0.12, "H": -0.43}, "mean_basin_volumes_Å3": {"K": 22.5, "Na": 11.0, "Rh": 18.0, "H": 12.7}}, "ground_state": {"method": "r²SCAN", "program": "our DFT code", "energy_above_hull_meV_per_atom": 1, "magnetic_order": "none"}, "notes_on_the_results": {"notes": ["The basins leave out 9% of the cell, where the density is under 0.001 electrons per bohr³."]}, "run_times": {"this_property": ["Our DFT code, r²SCAN single point with Bader charges (10 atoms, 336 k-points): 15 s on 4 vCPUs (Intel Xeon)."]}}